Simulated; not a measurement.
{"formula": "CrSi2", "space_group": "P6_222", "property": "doping limits", "method": {"name": "r²SCAN supercells of the charged native defects, at one k-point, corrected for their size, and set against HSE06's band edges", "program": "VASP 6.6.1, with our DFT code for the band edges and the permittivity, and pydefect 0.10.1 for the correction", "known_error": "Where two crystals' limits differed by 0.75 eV or more, the one with the lower value had reached the higher measured carrier density in 26 of 26 p-type pairs, mostly against three oxides, and 36 of 47 n-type ones, and in wide gaps the limits can be too hopeful by 0.7 eV or more."}, "notes": ["The limits are from vacancies of Cr and Si; interstitial Cr and Si; the antisites Cr on Si and Si on Cr. Net charges are in brackets, with any spin. The elements' usual charges are no guide here, so each is taken with its electrons paired at growing charges of both signs, up to one that is too great for it, and beyond 4 only as far as its ions' full charges lead. Unpaired electrons are tried where one of those states has a level for them. A listed state needn't be the defect's stable one anywhere in the gap, and at a high charge may include carriers that the host traps beside it. A defect that rebuilds its bonds in a way that wasn't calculated may cost less, which would make a limit too hopeful. The supercell has 72 atoms, and its images lie 9.9 Å apart. There, at one mean-value k-point, away from Γ, VASP relaxed 111 defect structures with PBEsol, and then, with r²SCAN, each defect's best at each charge that it held. A relaxation stops, often at its first step in the second functional, once it is predicted to gain under 4 meV more in the first or 8 meV in the second, and that gain is counted. One that runs out of steps may have up to 50 meV left. The size correction (after Kumagai and Oba) uses a static permittivity of 49 to 56 by axis.", "A limit is the Fermi level at which the first of these native defects costs nothing, and says nothing of whether a dopant dissolves or is shallow.", "The remaining notes are on the crystal's structure and ground state.", "A real form can lie above another if it is made at high pressure or temperature. DFT can also misrank two forms, as r²SCAN puts rutile above anatase, and hcp Co above bcc.", "r²SCAN puts the magnetic metals Cr, Fe and Co too low in energy beside many of their compounds, so one that has been made can seem unstable, most of all where that element is among its competing phases.", "In an intermetallic compound, boride, carbide or silicide of a transition metal, the gap in r²SCAN can be too wide as well as too narrow."], "caution": "The crystal's structure or ground state is in some doubt; see the notes after the results.", "structure": {"cell": {"a": 4.365, "c": 6.314}, "sites": [["Cr", "3c", 0.5, 0, 0], ["Si", "6i", 0.1662, 0.3324, 0]], "relaxed_in": "r²SCAN", "starting_structure": "a measured one from the Crystallography Open Database"}, "values": {"host_band_gap_eV": 1.38, "p_type_limit_above_valence_band_eV": -1.05, "n_type_limit_below_conduction_band_eV": 0.58, "growth_for_these_limits": "the best for each doping"}, "ground_state": {"method": "r²SCAN", "program": "our DFT code", "energy_above_hull_meV_per_atom": 21, "magnetic_order": "none"}, "notes_on_the_results": {"notes": ["Aligned by the mean electrostatic potential, HSE06's valence-band top lies 0.40 eV below r²SCAN's, and its conduction-band bottom 0.38 eV above r²SCAN's, whose gap is 0.60 eV with the supercell's settings. The chemical potentials are bounded by the crystal's competing phases, calculated in our DFT code with r²SCAN at 0 K. Any lower form of its own formula is ignored.", "p-type limit: −1.05 eV, counted from the valence-band top into the gap, and so inside the band. Only with the Fermi level there would Cr on Si (2+) cost nothing. This is in the growth that favours p-type doping most, with chemical potentials, counted from the elements at 0 K, of −0.74 eV for Cr and 0.00 eV for Si, in equilibrium with elemental Si.", "In that growth, with the Fermi level at the valence-band top, the formation energies, in the order in which the donors would pin it, are 2.10 eV for Cr on Si (2+), 5.87 eV for interstitial Si (4+), 6.51 eV for interstitial Si (3+, spin 1/2), 4.47 eV for Si on Cr (2+), 7.07 eV for interstitial Cr (2+), 7.33 eV for interstitial Si (2+), 4.43 eV for Si on Cr (+, spin 1/2) and 7.70 eV for interstitial Cr (+, spin 1/2). Where a defect costs more at a greater charge, by these energies it never takes that charge with the Fermi level in the gap. Cr on Si (2+) has 5 Cr at 2.42 to 2.52 Å and 5 Si at 2.47 to 2.56 Å, where Si had 5 Cr at 2.45 to 2.52 Å and 5 Si at 2.45 to 2.52 Å.", "n-type limit: 0.58 eV, counted from the conduction-band bottom into the gap. With the Fermi level there, the Si vacancy (4−) costs nothing. This is in the same growth.", "In that growth, with the Fermi level at the conduction-band bottom, the formation energies, in the order in which the acceptors would pin it, are −2.30 eV for the Si vacancy (4−), −0.16 eV for Cr on Si (4−, spin 2), −0.06 eV for Cr on Si (3−, spin 5/2), 0.24 eV for the Cr vacancy (3−, spin 1/2), 0.69 eV for the Cr vacancy (4−), 0.91 eV for Cr on Si (5−, spin 1/2), 0.48 eV for Cr on Si (2−, spin 2), 0.72 eV for the Cr vacancy (2−, spin 1), 1.25 eV for Cr on Si (−, spin 3/2), 1.75 eV for the Cr vacancy (−, spin 1/2), 7.38 eV for interstitial Si (4−), 4.42 eV for Si on Cr (2−), 7.60 eV for interstitial Si (3−, spin 1/2), 7.51 eV for interstitial Cr (2−), 7.90 eV for interstitial Si (2−), 4.03 eV for Si on Cr (−, spin 1/2), 8.09 eV for interstitial Cr (−, spin 1/2) and 8.22 eV for interstitial Si (−, spin 1/2). Where a defect costs more at a greater charge, by these energies it never takes that charge with the Fermi level in the gap. Around the Si vacancy (4−), its 5 nearest Cr (at first 2.45 to 2.52 Å away) move about 0.1 Å outwards, and its 5 nearest Si (at first 2.45 to 2.52 Å away) move about 0.2 Å inwards.", "The Cr vacancy (2+), the Cr vacancy (+), the Si vacancy (2+), the Si vacancy (+), interstitial Cr (4+), interstitial Cr (3+), Cr on Si (4+), Cr on Si (+), Cr on Si (3+), Si on Cr (4+), Si on Cr (3+) and the Si vacancy (2−) are left out, since each doesn't hold that charge here, and takes electrons from the valence band or from distant atoms. The Cr vacancy (6−), the Cr vacancy (5−), interstitial Cr (4−), interstitial Cr (3−), Si on Cr (4−) and Si on Cr (3−) are left out, since each doesn't hold that charge here, and gives electrons to the conduction band or to distant atoms. Whether a defect holds a charge was tested only in PBEsol or r²SCAN, so a state that is left out might be held with the Fermi level between r²SCAN's band edge and HSE06's. The p-type limit lies beyond r²SCAN's own band edge, so such a state could pin the Fermi level sooner. A hole or an electron in a wide orbital that is made of a band's own states is taken to move with that band's edge from r²SCAN to HSE06. The formation energies above include that change, which is 0.79 eV for Si on Cr (2+), 0.40 eV for Si on Cr (+, spin 1/2), 0.77 eV for the Cr vacancy (4−), 0.40 eV for the Cr vacancy (−, spin 1/2), 0.77 eV for Cr on Si (5−, spin 1/2) and 0.77 eV for Si on Cr (2−). Far inside a band, a charge state that wasn't calculated can form first. So may one that the defect doesn't hold at the band's edge. Such a limit can therefore be too hopeful, by up to about 1 eV.", "The remaining notes are on the crystal's structure and ground state.", "The crystal lies 21 meV per atom above another structure of this formula, one from the Materials Project in space group I4/mmm."]}, "run_times": {"this_property": ["Our DFT code, r²SCAN single point (9 atoms, 108 k-points): 5 s on 4 vCPUs (AMD EPYC).", "Our DFT code, HSE06 single point with band energies (9 atoms, 180 k-points, bands at 2 k-points): 39 s on 16 vCPUs (AMD EPYC).", "Our DFT code, r²SCAN single point with band energies (9 atoms, 245 k-points, bands at 4 k-points): 5 s on 4 vCPUs (AMD EPYC).", "Our DFT code, r²SCAN DFPT Γ-point phonons, permittivity and Born charges with their ground state (9 atoms, 486 k-points, 486-point k-mesh for the density and further k-points of its own for the field's response): 30 s on 16 vCPUs (AMD EPYC).", "pydefect, finite-size charge corrections, 147 runs: 2 to 3 s each on 4 vCPUs, summing to 5.3 min.", "Its runs, timed or not, include those on the perfect crystal, and any on an element, but not those behind its hull of competing phases."]}}